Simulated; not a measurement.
{"formula": "Y3Ni2Cu4", "space_group": "C2/m", "property": "relaxed structure and formation energy", "method": {"name": "r²SCAN", "program": "dft", "known_error": "On alloys and other crystals with few anions or none in our tests, it missed measured formation enthalpies by 0.05 eV per atom and volumes by 1.5% on average. Its competing phases and elements may have used any of our builds. Put on one zero, their energies agreed within 0.13 meV per atom in nine of ten, but about one magnetic run in fifty ended in another state."}, "notes": ["A learned potential took the relaxation's first steps, and DFT finished it. No distortion of lower symmetry was looked for, except any that an order of spins or orbitals brings, so the crystal may be unstable against one.", "The hull is built from a list of measured and predicted phases of these elements, in the same method. Most of those were relaxed by a learned potential and then loosely by DFT, which in a few left the potential's cell as it was.", "In our tests the cohesive energies of 22 transition metals missed by 0.4 eV per atom on average, and a compound carries its elements' errors in proportion.", "The states at the Fermi level are averaged over about 0.1 eV.", "A label such as Y1 counts that element's sites, in the structure's order.", "The formation energy is relative to hcp Y (ferromagnetic in r²SCAN, unlike the real metal; the moments lower that metal by about 40 meV per Y atom), ferromagnetic fcc Ni and fcc Cu.", "Our list of phases has no other structure of this formula, so none was compared."], "structure": {"cell": {"a": 10.256, "b": 4.093, "c": 8.007, "beta": 107.88}, "sites": [["Y", "2a", 0, 0, 0], ["Y", "4i", 0.3281, 0, 0.3403], ["Ni", "4i", 0.3939, 0, 0.7261], ["Cu", "4i", 0.0498, 0, 0.3833], ["Cu", "4i", 0.2796, 0, 0.9425]], "relaxed_in": "r²SCAN", "before_relaxation": {"source": "a calculated one from the Alexandria database", "space_group": "C2/m", "cell": {"a": 10.328, "b": 4.113, "c": 8.145, "beta": 109.47}, "sites": [["Y", "2a", 0, 0, 0], ["Y", "4i", 0.3262, 0, 0.3419], ["Ni", "4i", 0.3949, 0, 0.7281], ["Cu", "4i", 0.0467, 0, 0.3817], ["Cu", "4i", 0.2795, 0, 0.9419]]}}, "values": {"formation_energy_eV_per_atom": -0.262, "energy_above_hull_meV_per_atom": 26, "cohesive_energy_eV_per_atom": 4.4, "band_gap_eV": 0.0, "states_at_fermi_level_per_eV_per_atom": 0.69, "unenhanced_sommerfeld_coefficient_mJ_per_K2_per_mol_of_atoms": 1.63, "density_g_per_cm3": 6.63, "volume_Å3_per_atom": 17.77, "magnetic_order": "none", "dimensions_of_bonding": 3, "is_polar": false, "nearest_neighbours_Å": {"Ni–Cu": 2.37, "Y–Cu": 2.95, "Y–Ni": 2.95}, "neighbours": {"Y1": "8 Cu (2 at 2.95, 4 at 2.98 and 2 at 3.04 Å), 4 Ni at 2.95 Å and 2 Y at 3.62 Å", "Y2": "4 Ni (1 at 2.95, 2 at 2.99 and 1 at 3.06 Å), 8 Cu at 2.98 to 3.07 Å and 2 Y at 3.62 and 3.67 Å", "Ni": "3 Cu at 2.37 Å and 6 Y (3 at 2.95, 2 at 2.99 and 1 at 3.06 Å)", "Cu1": "2 Ni at 2.37 Å, 1 Cu at 2.39 Å and 6 Y at 2.95 to 3.00 Å", "Cu2": "1 Ni at 2.37 Å, 2 Cu at 2.40 Å and 6 Y at 2.98 to 3.07 Å"}, "lowest_mixture_of_other_formulas": [{"formula": "YCu2", "space_group": "Imma", "share_of_atoms": 0.538, "formation_energy_eV_per_atom": -0.244, "structure_is_from": "the Materials Project"}, {"formula": "Y2Ni2Cu", "space_group": "Immm", "share_of_atoms": 0.256, "formation_energy_eV_per_atom": -0.338, "structure_is_from": "Alexandria"}, {"formula": "Y3Ni7Cu2", "space_group": "R-3m", "share_of_atoms": 0.205, "formation_energy_eV_per_atom": -0.337, "structure_is_from": "Alexandria"}], "energy_above_that_mixture_meV_per_atom": 26}, "notes_on_the_results": {"notes": ["The relaxed crystal is itself among the listed phases, one from Alexandria.", "No lower state came from starting with parallel or opposed spins."]}, "run_times": {"relaxation_and_ground_state": ["The learned potential PET-OMat, first guess at the structure, which DFT may not use (9 atoms): 10 s on 4 vCPUs (AMD EPYC).", "r²SCAN single point, 4 runs (9 atoms): from 16 s (240 k-points, light settings) to 24 s (64 k-points, spin-polarised) on 4 vCPUs (AMD EPYC), summing to 75 s.", "r²SCAN single point, 9 runs: from 10 s (9 atoms, 240 k-points, spin-polarised, light settings) to 23 s (18 atoms, 120 k-points, spin-polarised, light settings) on 16 vCPUs (AMD EPYC), summing to 2.2 min.", "r²SCAN relaxation, 2 runs (9 atoms): 16 s (240 k-points, 6 steps) and 24 s (576 k-points, 5 steps) on 16 vCPUs (AMD EPYC).", "r²SCAN single point with band energies (9 atoms, 288 k-points, bands at 432 k-points): 17 s on 16 vCPUs (AMD EPYC).", "Together these used 57 vCPU-minutes."]}}